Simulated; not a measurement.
{"formula": "FeRu4Ir3", "space_group": "Pmn2_1", "property": "orbital make-up of the electronic states", "method": {"name": "r²SCAN, with Löwdin's projections of the states", "program": "our DFT code", "known_error": "In our tests on 61 crystals, our DFT code and VASP agreed within 0.05 eV on a centre and 1 point on a share nine times in ten, but another choice of orbitals often changes a share by 10 to 60% of itself, and typically moves a centre by 0.1 eV, or by 0.3 for an early metal's d and 0.7 for a metal's p."}, "notes": ["Our DFT code projects the states on free atoms' orbitals, made orthogonal by Löwdin's method, and our own script averages over energy, so counts and shares are approximate.", "A shell's centre is the mean energy of the middle 80% of its filled states, over all its element's atoms, and its marks are the means around their 10% and 90% points. Its count includes its share of the bonds, so a formally empty shell has one too.", "Energies are from the Fermi level, and states are counted down to −12 eV. A shell may have gaps between its marks, so its centre is a mean and needn't be a level. Weight in a distant band can pull a mark far out, and the centre too.", "Densities of states are of both spins, and are converged to about 5%, except beside narrow peaks and in dips. Those at the Fermi level are averaged over about 0.1 eV, so beside a steep edge they take in its tail.", "The rest of the states lies in shells that aren't named, such as most elements' outer s, or in no orbital, as between the atoms. Most metals' empty p shells aren't projected on, so their neighbours' counts and shares take in part of that weight.", "These states are calculated without spin–orbit coupling, which would split Ir 5d.", "The remaining notes are on the crystal's structure and ground state.", "r²SCAN puts the magnetic metals Cr, Fe and Co too low in energy beside many of their compounds, so one that has been made can seem unstable, most of all where that element is among its competing phases.", "r²SCAN can give a metal moments that are too large, or that the real one lacks, and can choose the wrong order."], "values": {"filled_shells": {"Fe 3d": {"electrons_per_atom": 6.5, "centre_eV": -3.48, "lower_mark_eV": -5.7, "upper_mark_eV": -1.0}, "Ru 4d": {"electrons_per_atom": 7.2, "centre_eV": -3.34, "lower_mark_eV": -6.2, "upper_mark_eV": -0.9}, "Ir 5d": {"electrons_per_atom": 7.8, "centre_eV": -3.97, "lower_mark_eV": -6.4, "upper_mark_eV": -1.1}}, "states_at_the_fermi_level_per_eV_per_atom": 0.76, "mean_states_per_eV_per_atom_in_ranges_from_the_fermi_level": {"−1.5 to 0 eV": 0.88, "−0.3 to 0 eV": 0.77, "0 to 0.3 eV": 0.88, "0 to 1.5 eV": 1.22}, "shares_at_the_fermi_level_percent": {"Ru 4d": 52, "Ir 5d": 31, "Fe 3d": 10, "the rest": 7}, "states_at_the_fermi_level_per_eV_per_atom_of_its_element": {"Fe 3d": 0.61, "Ru 4d": 0.79, "Ir 5d": 0.63}}, "structure": {"cell": {"a": 8.593, "b": 5.413, "c": 4.683}, "sites": [["Fe", "2a", 0, 0.1261, 0], ["Ru", "2a", 0, 0.3727, 0.5], ["Ru", "2a", 0, 0.8733, 0.4967], ["Ru", "4b", 0.251, 0.3755, 0.8332], ["Ir", "2a", 0, 0.6222, 0.0025], ["Ir", "4b", 0.2504, 0.1231, 0.3331]], "relaxed_in": "r²SCAN", "starting_structure": "a calculated one from the Alexandria database"}, "ground_state": {"method": "r²SCAN", "program": "our DFT code", "energy_above_hull_meV_per_atom": 39, "magnetic_order": "antiferromagnetic"}, "notes_on_the_results": {"notes": ["Within 1.5 eV of the Fermi level the density of states, per eV and atom and averaged over about 0.1 eV, is highest (1.75) at +1.45 eV. Within 1.5 eV of the Fermi level it is lowest (0.73) at −0.60 eV."]}, "run_times": {"this_property": ["Our DFT code, r²SCAN single point with density of states (32 atoms, 128 k-points, 672-point k-mesh for the density of states, spin-polarised): 11 min on 16 vCPUs (Intel Xeon)."]}}